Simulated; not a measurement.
{"formula": "Mg3Ag4Zn", "space_group": "I4/mmm", "property": "electric field gradients and quadrupole couplings", "method": {"name": "r²SCAN", "program": "dft", "known_error": "In our tests on 74 crystals, 83 quadrupole couplings of various elements lay typically 10% from the measured ones, and within 25% four times in five, though small ones can be far off."}, "notes": ["The gradients are for atoms at rest. Vzz is the tensor's principal value of largest size. A coupling is the size of eQVzz/h, for the isotope's tabulated quadrupole moment Q (Stone, IAEA, INDC(NDS)-0833, 2021). A site's number counts its element's sites in the structure's order."], "caution": "Some of these results are doubtful; see the notes after them.", "values": {"sites": {"Mg1": {"Vzz_1e21_V_per_m2": -0.14, "asymmetry": 0.0, "isotope": "25Mg", "quadrupole_coupling_size_MHz": 0.668, "highest_NQR_line_MHz": 0.2}, "Mg2": {"Vzz_1e21_V_per_m2": 0.05, "asymmetry": 0.0, "isotope": "25Mg", "quadrupole_coupling_size_MHz": 0.227, "highest_NQR_line_MHz": 0.068}, "Ag": {"Vzz_1e21_V_per_m2": -1.45, "asymmetry": 0.76}, "Zn": {"Vzz_1e21_V_per_m2": 0.36, "asymmetry": 0.0, "Vzz_axis": "along c", "isotope": "67Zn", "quadrupole_coupling_size_MHz": 1.07, "highest_NQR_line_MHz": 0.321}}}, "structure": {"cell": {"a": 4.578, "c": 13.193}, "sites": [["Mg", "2a", 0, 0, 0], ["Mg", "4e", 0, 0, 0.253], ["Ag", "8g", 0, 0.5, 0.1202], ["Zn", "2b", 0, 0, 0.5]], "relaxed_in": "r²SCAN", "starting_structure": "a calculated one from the Alexandria database"}, "ground_state": {"method": "r²SCAN", "program": "dft", "energy_above_hull_meV_per_atom": 6, "magnetic_order": "none"}, "notes_on_the_results": {"notes": ["At Mg1, Mg2 and Ag, a coarser mesh of k-points may change the gradient by up to a quarter, or by 0.04 × 10²¹ V/m² where it is small."]}, "run_times": {"this_property": ["r²SCAN single point with electric field gradients (8 atoms, 3,087 k-points): 12 s on 16 vCPUs (AMD EPYC).", "r²SCAN single point with electric field gradients (8 atoms, 1,600 k-points): 22 s on 4 vCPUs (AMD EPYC).", "Together these used 4.7 vCPU-minutes."]}}